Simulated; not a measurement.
{"formula": "Hf2Co2Pd", "space_group": "P4/mbm", "property": "magnetic ground state among collinear orders", "method": {"name": "r²SCAN", "program": "dft", "known_error": "On metals of V to Ni other than oxides and halides in our tests, it told rightly whether a magnet has a net moment or is an antiferromagnet in 82 of 96, made strong magnets' net moments 14% too large on average, and gave moments to 13 of 22 that have no magnetic order. Its competing phases and elements may have used any of our builds. Put on one zero, their energies agreed within 0.13 meV per atom in nine of ten, but about one magnetic run in fifty ended in another state."}, "notes": ["The moments are spins alone, and a site's is that within a sphere whose radius is about 0.4 of its atom's shortest bond.", "The values with spin–orbit coupling rest on a further run, with no atom moved and the spins started along c. All the others leave it out.", "r²SCAN puts the magnetic metals Cr, Fe and Co too low in energy beside many of their compounds, so one that has been made can seem unstable, most of all where that element is among its competing phases.", "Plain r²SCAN's moments in the antiferromagnetic metals that we tested were about right where the measured ones are large, but 1 to 2 μB too high where those are about 2 μB or less. Plain r²SCAN also gives moments, small or large, to many metals that have no magnetic order."], "caution": "Some of these results are doubtful; see the notes after them.", "structure": {"cell": {"a": 6.956, "c": 3.221}, "sites": [["Hf", "4g", 0.1786, 0.6786, 0], ["Co", "4h", 0.3809, 0.8809, 0.5], ["Pd", "2b", 0, 0, 0.5]], "relaxed_in": "r²SCAN", "starting_structure": "a calculated one from the Alexandria database"}, "values": {"magnetic_order": "antiferromagnetic", "kind_of_order_is_decided_in_this_method": false, "net_moment_μB_per_formula_unit": 0.0, "site_moments_μB": {"Co": [1.09, -1.09]}, "with_spin_orbit": {"sizes_of_spin_moments_μB": {"Co": 1.09}}, "without_it_on_the_same_k_points": {"sizes_of_spin_moments_μB": {"Co": 1.09}}, "list_of_orders": [{"order": "the ground state's order (spins opposed in none of the Co–Co pairs at 2.35 Å, none at 3.27 Å and all at 3.89 Å)", "energy_meV_per_magnetic_atom": -1.5}, {"order": "parallel spins", "energy_meV_per_magnetic_atom": 0}, {"order": "spins opposed in none of the Co–Co pairs at 2.35 Å, none at 3.27 Å and half at 3.89 Å", "energy_meV_per_magnetic_atom": 16.0}, {"order": "spins opposed in none of the Co–Co pairs at 2.35 Å, half at 3.27 Å and none at 3.89 Å", "energy_meV_per_magnetic_atom": 37}, {"order": "spins opposed in all of the Co–Co pairs at 2.35 Å, none at 3.27 Å and half at 3.89 Å (0.8 μB on Co)", "energy_meV_per_magnetic_atom": 108}]}, "ground_state": {"method": "r²SCAN", "program": "dft", "energy_above_hull_meV_per_atom": 125}, "notes_on_the_results": {"notes": ["By their coarse meshes of k-points, the list's energies can be several meV off.", "The magnetic order is undecided, since the lowest states are too close to rank with confidence. One of them has a net moment of 1.4 μB per formula unit, and the values are for another. Spins are parallel out to 3.22 Å, and opposed in all of the Co–Co pairs at 3.93 Å and in none at 3.98 Å. The spins form (100) layers 1.7 to 1.8 Å apart, two up and two down.", "This is the lowest state found from 13 collinear starts. The list's distances and energies, per Co, are from rougher runs with fewer k-points, on the structure relaxed from parallel spins. With the two compared states relaxed and with the full k-points, this state lies 2.9 meV per Co below parallel spins. The list leaves out further states, from +43 up."]}}